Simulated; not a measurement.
{"formula": "Fe2O(BO3)", "space_group": "P2_1/c", "property": "effective masses", "method": {"name": "r²SCAN+U without spin–orbit coupling or phonons, as the bare bands' conductivity masses, averaged over each edge's carriers at 300 K", "program": "The DFT code and BoltzTraP2 26.3.1"}, "notes": ["A carrier's mass is the harmonic mean over directions.", "The distance to the next band is the least at one k-point, among the states within 0.1 eV of the edge.", "The moments are held in their order, which a real crystal may have lost at 300 K. Another order, even of nearly the same energy, can halve or double a heavy mass.", "Values are capped at 50 mₑ. A heavier mass is only rough, and the interpolation's noise can make it far too light.", "These masses can depend strongly on the U, and with the same U two codes differed by a quarter in one of our tests. Real carriers in such a crystal may hop as small polarons, which are left out.", "The remaining notes are on the crystal's structure and ground state.", "In our tests on oxides, the gap in r²SCAN with a U missed measured ones by 0.5 eV on average, and was about as often too wide as too narrow.", "r²SCAN+U can choose the wrong magnetic order, or give one to a crystal that really has none.", "With a U, an order of the d orbitals can distort a crystal far more than it really does."], "caution": "Some of these results are doubtful; see the notes after them.", "values": {"electron_mass_mₑ": "over 50", "electron_masses_by_direction_mₑ": {"at 6° from a": "over 50", "along b": "over 50", "at 6° from the normal to the ab plane": "over 50"}, "electron_density_of_states_mass_mₑ": 38, "effective_density_of_conduction_states_at_300_K_per_cm3": 6e+21, "distance_to_the_next_conduction_band_of_its_spin_eV": 0.0, "hole_mass_mₑ": "over 50", "hole_masses_by_direction_mₑ": {"along b": "over 50", "at 17° from the normal to the ab plane": "over 50", "at 17° from a": "over 50"}, "hole_density_of_states_mass_mₑ": 24, "effective_density_of_valence_states_at_300_K_per_cm3": 2.9e+21, "distance_to_the_next_valence_band_of_its_spin_eV": 0.0}, "structure": {"cell": {"a": 3.13, "b": 9.356, "c": 10.026, "beta": 108.17}, "sites": [["Fe", "4e", 0.0502, 0.1027, 0.3118], ["Fe", "4e", 0.3216, 0.6177, 0.5659], ["B", "4e", 0.36, 0.1672, 0.6297], ["O", "4e", 0.1341, 0.5041, 0.3869], ["O", "4e", 0.2413, 0.2432, 0.5041], ["O", "4e", 0.3695, 0.0233, 0.6294], ["O", "4e", 0.4715, 0.2414, 0.7568]], "relaxed_in": "r²SCAN+U (U = 2.5 eV on Fe)", "starting_structure": "a calculated one from the Materials Project"}, "ground_state": {"method": "r²SCAN+U", "program": "dft", "energy_above_hull_meV_per_atom": 25, "magnetic_order": "antiferromagnetic"}, "notes_on_the_results": {"notes": ["Electrons: 81 mₑ at 6° from a, 140 along b and 200 at 6° from the normal to the ab plane, with a harmonic mean of 120. Their density-of-states mass, with all bands and valleys, is 38.5 mₑ. Two bands of one spin meet at the edge.", "Holes: 56 mₑ along b, 71 at 17° from the normal to the ab plane and 390 at 17° from a, with a harmonic mean of 87. Their density-of-states mass, with all bands and valleys, is 23.8 mₑ. At the edge's own wavevector, the next band of its spin lies 0.05 eV lower. Among the states within 0.1 eV of the edge, that vertical distance falls to zero.", "The magnetic cell is twice as large as the crystal's primitive cell. That folds the bands, so the next band can be the same one, brought from another wavevector.", "A check of the slopes at some points suggests that the interpolation makes the electrons about 13% too heavy.", "A check of the slopes at some points suggests that the interpolation makes the holes about 12% too heavy.", "The remaining notes are on the crystal's structure and ground state.", "The crystal's relaxation began in space group Pnma with 28 atoms in the primitive cell, and didn't keep that symmetry.", "The crystal lies 25 meV per atom above another structure of this formula, one from the Materials Project in space group P2_1/c too but with its atoms arranged differently.", "In rougher runs, whose k-points may differ, another magnetic order has nearly the lowest one's energy, and a gap in r²SCAN+U that is about 0.6 eV narrower."], "on_the_method": {"known_error": "We have no test on magnets or on bands as narrow as its electrons' and holes', whose masses depend strongly on the functional and the U, and whose real carriers often hop as small polarons."}}, "run_times": {"this_property": ["r²SCAN+U single point with band energies, 5 runs (56 atoms, 72 k-points, spin-polarised): from 46 s (bands at 1 k-point) to 5.8 min (bands at 320 k-points) on 16 vCPUs (AMD EPYC), summing to 14 min.", "BoltzTraP2, band interpolation and Boltzmann transport (56 atoms, 32 bands, 48 irreducible k-points): 5 s on 4 vCPUs (AMD EPYC).", "Together these used 3.7 vCPU-hours."]}}